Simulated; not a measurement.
{"formula": "CsDyMgCl6", "space_group": "P312", "property": "refractive index and optical absorption", "method": {"name": "r²SCAN+rVV10 by independent particles, moved to HSE06's gap, without excitons, local fields, phonons or spin–orbit coupling", "program": "our DFT code", "known_error": "We have no test with 4f electrons held in the core, and in our tests on 54 other crystals with direct gaps over 1.2 eV, it missed the refractive index measured below the gap by 3% on average."}, "notes": ["The 4f electrons of Dy are held in the core, so every transition from or to them is missing, and the real crystal can absorb light below these onsets.", "The onsets rest on HSE06's gap, which is too narrow in such halides, and leave out excitons, which lower a real edge and so take back part of that error. In our tests on five, that gap lay from 1.5 eV under the measured edge of absorption to 0.3 above it.", "The remaining notes are on the crystal's structure and ground state.", "Dy is calculated as trivalent, with its 4f electrons held in the core, so their moment and levels are left out. Its PAW file is pslibrary's, regenerated with an added f projector that was set by agreement with VASP.", "The gap in r²SCAN+rVV10 is usually too narrow, but the 4f levels that are left out, above all Pr's and Tb's, can really lie inside a wide gap, and make the real one narrower still."], "values": {"refractive_index_at_long_wavelengths": 1.62, "electronic_permittivity": 2.62, "refractive_index_at_589_nm": 1.64, "birefringence_at_long_wavelengths": 0.005, "birefringence_at_589_nm": 0.006, "abbe_number": 45, "onset_of_direct_absorption_at_1_per_μm_eV": 6.79, "onset_above_band_gap_eV": 0.03, "onset_of_direct_absorption_at_10_per_μm_eV": 6.91, "direct_absorption_at_589_nm_per_μm": 0, "efficiency_of_an_ideal_solar_cell_0.5_μm_thick_by_direct_absorption_percent": 0.0}, "structure": {"cell": {"a": 6.684, "c": 7.653}, "sites": [["Cs", "1a", 0, 0, 0], ["Dy", "1d", "1/3", "2/3", 0.5], ["Mg", "1f", "2/3", "1/3", 0.5], ["Cl", "6l", 0.3801, 0.014, 0.3076]], "relaxed_in": "r²SCAN+rVV10", "starting_structure": "a calculated one from the Alexandria database"}, "ground_state": {"method": "r²SCAN+rVV10", "program": "our DFT code", "energy_above_hull_meV_per_atom": 43, "magnetic_order_without_4f_moments": "none"}, "notes_on_the_results": {"notes": ["Every transition is moved up by 0.83 eV, which makes the least direct gap 6.77 eV, as in HSE06. That is also its band gap, to within 0.02 eV.", "The transition across r²SCAN+rVV10's least direct gap, at Γ, is allowed: its Kane energy 2|p|²/m is 1.21 eV, as a mean over polarisations (1.8 across c and 0.00 along c). That is summed over the 2 transitions within about 0.03 eV of the lowest.", "Some polarisation reaches 1 per μm at 6.78 eV, and at 6.88 eV all of them do, a spread of 0.10 eV. By axis, it is first reached at 6.78 eV across c and 6.88 eV along c.", "Up to 14 eV, the mean ε₂, smoothed by 0.1 eV, has peaks of 3.6 at 7.3 eV, 3.8 at 9.6 eV and 3.4 at 10.6 eV."]}, "run_times": {"this_property": ["Our DFT code, HSE06 single point with band energies (9 atoms, 3×3×3 k-mesh, bands at 4 k-points): 62 s on 16 vCPUs (Intel Xeon).", "Our DFT code, r²SCAN+rVV10 single point with independent-particle optics (9 atoms, 81 k-points, 97 bands, k·p interpolation between the k-points): 52 s on 4 vCPUs (Intel Xeon).", "Our DFT code, r²SCAN+rVV10 single point with independent-particle optics (9 atoms, 81 k-points, 1 k-point for the optics, 37 empty bands): 34 s on 4 vCPUs (Intel Xeon).", "Together these used 22 vCPU-minutes."]}}